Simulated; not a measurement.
{"series": "Monolayers of SnS's type, with Si and S above, Sn and X below", "what_changes": "the element X", "about": "These values are gathered from the members' own records, and the series may have further members that aren't given here. A pair of members is compared in the methods that have both. The methods disagree on it if two put it in opposite orders, each by more than any stated margin, and it's otherwise too close to tell if one is within that margin. Signs are counted likewise. A percentage is null where the mean size is within the margin. Agreement between methods doesn't show that they're right.", "quantities": [{"quantity": "the size of the polarisation along x, in pC/m", "methods_and_checks": ["Plane-wave PAW DFT in VASP, for free-standing layers with static nuclei, each in its method's own structure. Any values in HSE06 or the RPA are instead single points on the r²SCAN+rVV10 structures. Each layer's type of structure is assumed, and it may never have been made in that form. The layer has two puckered planes, in a rectangular cell of 4 atoms. Its polar shift is the metals' along x (armchair), against the chalcogens that they face across the layer. The barrier is the top of the path over the polar form, with that form's lattice held. A free lattice could instead turn its polar axis by way of the form with the shift along the diagonal, which lies far lower. Polarisations, energies and gaps weren't checked against measurements. r²SCAN+rVV10's polar displacements are 21% off those measured in bulk crystals."], "members": [{"member": "SnSiSSe (Si and S above, Sn and Se below)", "note": "In r²SCAN+rVV10, r²SCAN, PBEsol and LDA another form lies lower. Its own record lists a doubt.", "r²SCAN+rVV10": 530.0, "r²SCAN": 540.0, "PBEsol": 477.0, "LDA": 459.0, "HSE06": 529.0}, {"member": "SnSiS₂ (Si and S above, Sn and S below)", "note": "In r²SCAN+rVV10, r²SCAN, PBEsol and LDA another form lies lower. Its own record lists a doubt.", "r²SCAN+rVV10": 536.0, "r²SCAN": 546.0, "PBEsol": 468.0, "LDA": 438.0, "HSE06": 535.0}], "agreement": {"margin": 2.0, "all methods": {"on_each_member's_sign": {"agree": 2, "disagree": 0}, "on_each_pair's_order": {"agree": 0, "disagree": 1}}, "r²SCAN against r²SCAN+rVV10": {"on_each_member's_sign": {"agree": 2, "disagree": 0}, "on_each_pair's_order": {"agree": 1, "disagree": 0}, "mean_difference": 10.0, "mean_absolute_difference_as_percent_of_the_mean_size": 1.9, "mean_absolute_difference_in_changes_between_members_as_percent_of_their_mean_size": 0.0}, "PBEsol against r²SCAN+rVV10": {"on_each_member's_sign": {"agree": 2, "disagree": 0}, "on_each_pair's_order": {"agree": 0, "disagree": 1}, "mean_difference": -60.5, "mean_absolute_difference_as_percent_of_the_mean_size": 11.4, "mean_absolute_difference_in_changes_between_members_as_percent_of_their_mean_size": 250.0}, "LDA against r²SCAN+rVV10": {"on_each_member's_sign": {"agree": 2, "disagree": 0}, "on_each_pair's_order": {"agree": 0, "disagree": 1}, "mean_difference": -84.5, "mean_absolute_difference_as_percent_of_the_mean_size": 15.9, "mean_absolute_difference_in_changes_between_members_as_percent_of_their_mean_size": 450.0}, "HSE06 against r²SCAN+rVV10": {"on_each_member's_sign": {"agree": 2, "disagree": 0}, "on_each_pair's_order": {"agree": 1, "disagree": 0}, "mean_difference": -1.0, "mean_absolute_difference_as_percent_of_the_mean_size": 0.2, "mean_absolute_difference_in_changes_between_members_as_percent_of_their_mean_size": 0.0}}}, {"quantity": "the barrier to uniform reversal with the lattice held, in meV per cell", "methods_and_checks": ["Plane-wave PAW DFT in VASP, for free-standing layers with static nuclei, each in its method's own structure. Any values in HSE06 or the RPA are instead single points on the r²SCAN+rVV10 structures. Each layer's type of structure is assumed, and it may never have been made in that form. The layer has two puckered planes, in a rectangular cell of 4 atoms. Its polar shift is the metals' along x (armchair), against the chalcogens that they face across the layer. The barrier is the top of the path over the polar form, with that form's lattice held. A free lattice could instead turn its polar axis by way of the form with the shift along the diagonal, which lies far lower. Polarisations, energies and gaps weren't checked against measurements. r²SCAN+rVV10's polar displacements are 21% off those measured in bulk crystals."], "members": [{"member": "SnSiSSe (Si and S above, Sn and Se below)", "note": "In r²SCAN+rVV10, r²SCAN, PBEsol and LDA another form lies lower. Its own record lists a doubt.", "r²SCAN+rVV10": 911.43, "r²SCAN": 1001.85, "PBEsol": 543.18, "LDA": 459.53, "HSE06": 940.33}, {"member": "SnSiS₂ (Si and S above, Sn and S below)", "note": "In r²SCAN+rVV10, r²SCAN, PBEsol and LDA another form lies lower. Its own record lists a doubt.", "r²SCAN+rVV10": 821.62, "r²SCAN": 912.08, "PBEsol": 416.12, "LDA": 306.1, "HSE06": 840.54}], "agreement": {"margin": 0.5, "all methods": {"on_each_member's_sign": {"agree": 2, "disagree": 0}, "on_each_pair's_order": {"agree": 1, "disagree": 0}}, "r²SCAN against r²SCAN+rVV10": {"on_each_member's_sign": {"agree": 2, "disagree": 0}, "on_each_pair's_order": {"agree": 1, "disagree": 0}, "mean_difference": 90.4, "mean_absolute_difference_as_percent_of_the_mean_size": 10.4, "mean_absolute_difference_in_changes_between_members_as_percent_of_their_mean_size": 0.0}, "PBEsol against r²SCAN+rVV10": {"on_each_member's_sign": {"agree": 2, "disagree": 0}, "on_each_pair's_order": {"agree": 1, "disagree": 0}, "mean_difference": -387.0, "mean_absolute_difference_as_percent_of_the_mean_size": 44.6, "mean_absolute_difference_in_changes_between_members_as_percent_of_their_mean_size": 41.5}, "LDA against r²SCAN+rVV10": {"on_each_member's_sign": {"agree": 2, "disagree": 0}, "on_each_pair's_order": {"agree": 1, "disagree": 0}, "mean_difference": -484.0, "mean_absolute_difference_as_percent_of_the_mean_size": 55.8, "mean_absolute_difference_in_changes_between_members_as_percent_of_their_mean_size": 70.8}, "HSE06 against r²SCAN+rVV10": {"on_each_member's_sign": {"agree": 2, "disagree": 0}, "on_each_pair's_order": {"agree": 1, "disagree": 0}, "mean_difference": 23.9, "mean_absolute_difference_as_percent_of_the_mean_size": 2.8, "mean_absolute_difference_in_changes_between_members_as_percent_of_their_mean_size": 11.1}}}, {"quantity": "the energy with no polar shift over the polar form's, on that form's lattice, in meV per cell", "methods_and_checks": ["Plane-wave PAW DFT in VASP, for free-standing layers with static nuclei, each in its method's own structure. Any values in HSE06 or the RPA are instead single points on the r²SCAN+rVV10 structures. Each layer's type of structure is assumed, and it may never have been made in that form. The layer has two puckered planes, in a rectangular cell of 4 atoms. Its polar shift is the metals' along x (armchair), against the chalcogens that they face across the layer. The barrier is the top of the path over the polar form, with that form's lattice held. A free lattice could instead turn its polar axis by way of the form with the shift along the diagonal, which lies far lower. Polarisations, energies and gaps weren't checked against measurements. r²SCAN+rVV10's polar displacements are 21% off those measured in bulk crystals."], "members": [{"member": "SnSiSSe (Si and S above, Sn and Se below)", "note": "In r²SCAN+rVV10, r²SCAN, PBEsol and LDA another form lies lower. Its own record lists a doubt.", "r²SCAN+rVV10": 1104.74, "r²SCAN": 1250.43, "PBEsol": 645.6, "LDA": 532.84, "HSE06": 1131.37}, {"member": "SnSiS₂ (Si and S above, Sn and S below)", "note": "In r²SCAN+rVV10, r²SCAN, PBEsol and LDA another form lies lower. Its own record lists a doubt.", "r²SCAN+rVV10": 980.66, "r²SCAN": 1129.2, "PBEsol": 453.9, "LDA": 336.8, "HSE06": 998.85}], "agreement": {"margin": 0.5, "all methods": {"on_each_member's_sign": {"agree": 2, "disagree": 0}, "on_each_pair's_order": {"agree": 1, "disagree": 0}}, "r²SCAN against r²SCAN+rVV10": {"on_each_member's_sign": {"agree": 2, "disagree": 0}, "on_each_pair's_order": {"agree": 1, "disagree": 0}, "mean_difference": 147.0, "mean_absolute_difference_as_percent_of_the_mean_size": 14.1, "mean_absolute_difference_in_changes_between_members_as_percent_of_their_mean_size": 2.3}, "PBEsol against r²SCAN+rVV10": {"on_each_member's_sign": {"agree": 2, "disagree": 0}, "on_each_pair's_order": {"agree": 1, "disagree": 0}, "mean_difference": -493.0, "mean_absolute_difference_as_percent_of_the_mean_size": 47.3, "mean_absolute_difference_in_changes_between_members_as_percent_of_their_mean_size": 54.5}, "LDA against r²SCAN+rVV10": {"on_each_member's_sign": {"agree": 2, "disagree": 0}, "on_each_pair's_order": {"agree": 1, "disagree": 0}, "mean_difference": -608.0, "mean_absolute_difference_as_percent_of_the_mean_size": 58.3, "mean_absolute_difference_in_changes_between_members_as_percent_of_their_mean_size": 58.0}, "HSE06 against r²SCAN+rVV10": {"on_each_member's_sign": {"agree": 2, "disagree": 0}, "on_each_pair's_order": {"agree": 1, "disagree": 0}, "mean_difference": 22.4, "mean_absolute_difference_as_percent_of_the_mean_size": 2.1, "mean_absolute_difference_in_changes_between_members_as_percent_of_their_mean_size": 6.8}}}, {"quantity": "the polar shift along x, in Å", "methods_and_checks": ["Plane-wave PAW DFT in VASP, for free-standing layers with static nuclei, each in its method's own structure. Any values in HSE06 or the RPA are instead single points on the r²SCAN+rVV10 structures. Each layer's type of structure is assumed, and it may never have been made in that form. The layer has two puckered planes, in a rectangular cell of 4 atoms. Its polar shift is the metals' along x (armchair), against the chalcogens that they face across the layer. The barrier is the top of the path over the polar form, with that form's lattice held. A free lattice could instead turn its polar axis by way of the form with the shift along the diagonal, which lies far lower. Polarisations, energies and gaps weren't checked against measurements. r²SCAN+rVV10's polar displacements are 21% off those measured in bulk crystals."], "members": [{"member": "SnSiSSe (Si and S above, Sn and Se below)", "note": "In r²SCAN+rVV10, r²SCAN, PBEsol and LDA another form lies lower. Its own record lists a doubt.", "r²SCAN+rVV10": 0.745, "r²SCAN": 0.802, "PBEsol": 0.587, "LDA": 0.536}, {"member": "SnSiS₂ (Si and S above, Sn and S below)", "note": "In r²SCAN+rVV10, r²SCAN, PBEsol and LDA another form lies lower. Its own record lists a doubt.", "r²SCAN+rVV10": 0.719, "r²SCAN": 0.776, "PBEsol": 0.533, "LDA": 0.471}], "agreement": {"margin": 0.01, "all methods": {"on_each_member's_sign": {"agree": 2, "disagree": 0}, "on_each_pair's_order": {"agree": 1, "disagree": 0}}, "r²SCAN against r²SCAN+rVV10": {"on_each_member's_sign": {"agree": 2, "disagree": 0}, "on_each_pair's_order": {"agree": 1, "disagree": 0}, "mean_difference": 0.057, "mean_absolute_difference_as_percent_of_the_mean_size": 7.8, "mean_absolute_difference_in_changes_between_members_as_percent_of_their_mean_size": 0.0}, "PBEsol against r²SCAN+rVV10": {"on_each_member's_sign": {"agree": 2, "disagree": 0}, "on_each_pair's_order": {"agree": 1, "disagree": 0}, "mean_difference": -0.172, "mean_absolute_difference_as_percent_of_the_mean_size": 23.5, "mean_absolute_difference_in_changes_between_members_as_percent_of_their_mean_size": 107.7}, "LDA against r²SCAN+rVV10": {"on_each_member's_sign": {"agree": 2, "disagree": 0}, "on_each_pair's_order": {"agree": 1, "disagree": 0}, "mean_difference": -0.228, "mean_absolute_difference_as_percent_of_the_mean_size": 31.2, "mean_absolute_difference_in_changes_between_members_as_percent_of_their_mean_size": 150.0}}}, {"quantity": "the gap, in eV", "methods_and_checks": ["Plane-wave PAW DFT in VASP, for free-standing layers with static nuclei, each in its method's own structure. Any values in HSE06 or the RPA are instead single points on the r²SCAN+rVV10 structures. Each layer's type of structure is assumed, and it may never have been made in that form. The layer has two puckered planes, in a rectangular cell of 4 atoms. Its polar shift is the metals' along x (armchair), against the chalcogens that they face across the layer. The barrier is the top of the path over the polar form, with that form's lattice held. A free lattice could instead turn its polar axis by way of the form with the shift along the diagonal, which lies far lower. Polarisations, energies and gaps weren't checked against measurements. r²SCAN+rVV10's polar displacements are 21% off those measured in bulk crystals."], "members": [{"member": "SnSiSSe (Si and S above, Sn and Se below)", "note": "In r²SCAN+rVV10, r²SCAN, PBEsol and LDA another form lies lower. Its own record lists a doubt.", "r²SCAN+rVV10": 0.926, "r²SCAN": 0.988, "PBEsol": 0.584, "PBEsol with spin–orbit coupling": 0.572, "LDA": 0.546, "HSE06": 1.254}, {"member": "SnSiS₂ (Si and S above, Sn and S below)", "note": "In r²SCAN+rVV10, r²SCAN, PBEsol and LDA another form lies lower. Its own record lists a doubt.", "r²SCAN+rVV10": 1.182, "r²SCAN": 1.223, "PBEsol": 0.736, "PBEsol with spin–orbit coupling": 0.724, "LDA": 0.736, "HSE06": 1.549}], "agreement": {"margin": 0.02, "all methods": {"on_each_member's_sign": {"agree": 2, "disagree": 0}, "on_each_pair's_order": {"agree": 1, "disagree": 0}}, "r²SCAN against r²SCAN+rVV10": {"on_each_member's_sign": {"agree": 2, "disagree": 0}, "on_each_pair's_order": {"agree": 1, "disagree": 0}, "mean_difference": 0.0515, "mean_absolute_difference_as_percent_of_the_mean_size": 4.9, "mean_absolute_difference_in_changes_between_members_as_percent_of_their_mean_size": 8.2}, "PBEsol against r²SCAN+rVV10": {"on_each_member's_sign": {"agree": 2, "disagree": 0}, "on_each_pair's_order": {"agree": 1, "disagree": 0}, "mean_difference": -0.394, "mean_absolute_difference_as_percent_of_the_mean_size": 37.4, "mean_absolute_difference_in_changes_between_members_as_percent_of_their_mean_size": 40.6}, "PBEsol with spin–orbit coupling against r²SCAN+rVV10": {"on_each_member's_sign": {"agree": 2, "disagree": 0}, "on_each_pair's_order": {"agree": 1, "disagree": 0}, "mean_difference": -0.406, "mean_absolute_difference_as_percent_of_the_mean_size": 38.5, "mean_absolute_difference_in_changes_between_members_as_percent_of_their_mean_size": 40.6}, "LDA against r²SCAN+rVV10": {"on_each_member's_sign": {"agree": 2, "disagree": 0}, "on_each_pair's_order": {"agree": 1, "disagree": 0}, "mean_difference": -0.413, "mean_absolute_difference_as_percent_of_the_mean_size": 39.2, "mean_absolute_difference_in_changes_between_members_as_percent_of_their_mean_size": 25.8}, "HSE06 against r²SCAN+rVV10": {"on_each_member's_sign": {"agree": 2, "disagree": 0}, "on_each_pair's_order": {"agree": 1, "disagree": 0}, "mean_difference": 0.347, "mean_absolute_difference_as_percent_of_the_mean_size": 33.0, "mean_absolute_difference_in_changes_between_members_as_percent_of_their_mean_size": 15.2}}}]}